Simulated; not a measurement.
{"formula": "IrSi", "space_group": "Pnma", "property": "relaxed structure and ground state", "method": {"name": "HSEsol", "program": "dft", "in_general": "The crystal is relaxed with density functional theory in a plane-wave PAW code, using HSEsol, a hybrid of PBEsol with a quarter of exact exchange at short range, with spin. DFT starts from a learned potential's guess (PET-MAD or PET-OMat) where that lies near the starting structure, and from the starting structure too where the guess goes far. A few collinear magnetic orders are tried wherever a moment survives, and the relaxation keeps the starting symmetry unless such an order lowers it. All this is at 0 K, for perfectly ordered crystals, without zero-point energy, spin–orbit coupling, a Hubbard U or long-range dispersion forces. Here r²SCAN relaxes each crystal first and searches its magnetic orders. HSEsol then relaxes it again on a coarser k-mesh, and its energy is corrected to the usual mesh by the change that r²SCAN shows between the two. In HSE06, where we tested it, that leaves an error of about 2 meV per atom in an insulator, and up to 20 in a metal. Where both functionals give a crystal no moments and a gap of over 0.15 eV, and r²SCAN shows that the coarser mesh displaces its structure, that is corrected in the same way.", "caveats": ["HSEsol keeps HSE06's screening length, which HSE06's authors chose partly by its agreement with 13 solids' measured band gaps."]}, "notes": ["HSEsol began from r²SCAN's result, and ran on a coarser k-mesh. Its energy is corrected to the usual mesh by the change that r²SCAN shows between the two, which in a metal leaves it uncertain by 5 to 20 meV per atom."], "values": {"volume_Å3_per_atom": 13.66, "density_g_per_cm3": 13.39, "formation_energy_eV_per_atom": -0.881, "band_gap_eV": 0.0, "magnetic_order": "ferromagnetic", "net_spin_moment_μB_per_formula_unit": 0.13, "largest_atomic_spin_moment_μB": 0.11}, "structure": {"cell": {"a": 5.536, "b": 3.119, "c": 6.331}, "sites": [["Ir", "4c", -0.0018, 0.25, 0.2055], ["Si", "4c", 0.1825, 0.25, 0.5581]], "relaxed_in": "HSEsol", "starting_structure": "a measured one from the Crystallography Open Database", "before_relaxation": {"space_group": "Pnma", "cell": {"a": 5.558, "b": 3.211, "c": 6.273}, "sites": [["Ir", "4c", 0.005, 0.25, 0.2], ["Si", "4c", 0.19, 0.25, 0.57]]}}, "measured": ["Measured at an unlisted temperature: a = 5.558 Å, b = 3.211 Å and c = 6.273 Å (Korst et al., Journal of Physical Chemistry 61, 1541, 1957; COD 1527672). The relaxed volume is 2.4% smaller. In the measured cell, the relaxed fractional coordinates put every atom within 0.09 Å of its measured place."], "notes_on_the_results": {"notes": ["Relaxed IrSi: space group Pnma, 8 atoms in the primitive cell, 13.66 Å³ per atom, 13.39 g/cm³", "Neighbours: Ir has 6 Si at 2.38 to 2.54 Å and 6 Ir (2 at 2.82, 2 at 3.03 and 2 at 3.12 Å). Si has 6 Ir at 2.38 to 2.54 Å and 2 Si at 2.66 Å.", "Formation energy: −0.881 eV per atom, from fcc Ir (space group Fm-3m) and Si (space group Fd-3m).", "Magnetism: ferromagnetic, with a net moment of 0.13 μB per formula unit (μ₀M = 0.054 T). The moments within atomic spheres, whose radii are about 0.4 of each atom's shortest bond and so grow with it, are Ir 0.11 μB. r²SCAN gives smaller moments or none. These came from a start with parallel high spins in HSEsol. Opposed spins of that size weren't tried, so they may lie lower.", "r²SCAN had relaxed the crystal to 14.12 Å³ per atom.", "Band gap (HSEsol): none, so it is a metal."]}, "run_times": {"this_calculation": ["r²SCAN single point, 8 runs (8 atoms): from 5 s (108 k-points) to 14 s (320 k-points, spin-polarised, light settings) on 4 vCPUs, summing to 71 s.", "r²SCAN single point, 2 runs (8 atoms, 840 k-points, spin-polarised): 10 to 20 s each on 16 vCPUs.", "r²SCAN relaxation (8 atoms, 320 k-points, 9 steps): 10 s on 4 vCPUs (AMD EPYC 9R45).", "HSEsol single point, 3 runs (8 atoms, 108 k-points): from 22 s to 2.7 min (spin-polarised) on 16 vCPUs (AMD EPYC), summing to 4.8 min.", "HSEsol relaxation, 2 runs (8 atoms, 108 k-points, 7 steps): 1.9 min and 5.0 min (spin-polarised) on 16 vCPUs (AMD EPYC).", "Together these used 3.4 vCPU-hours."]}}